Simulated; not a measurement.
{"formula": "Sc5Rh4Ir", "space_group": "P4/mmm", "property": "Bader charges", "method": {"name": "r²SCAN, with Bader's analysis of the density", "program": "our DFT code", "known_error": "In our tests on over 100 crystals, our DFT code's and VASP's mean charges of an element differed by 0.01 e in the median, and by about 0.3 e at most, in perchlorates, where our DFT code's match a calculation with all the electrons."}, "notes": ["A Bader charge is not an oxidation state: in a salt it's usually smaller, and in an alloy it also counts how the atoms share the space.", "Our own script averages the atoms' charges, and gives any maximum of the density on a bond between two like atoms of a non-metal or metalloid to those atoms.", "Electrons between the atoms, as in an electride, count as an atom's unless the density has a maximum there.", "The values leave out spin–orbit coupling."], "structure": {"cell": {"a": 3.208, "c": 16.067}, "sites": [["Sc", "1a", 0, 0, 0], ["Sc", "2g", 0, 0, 0.1996], ["Sc", "2g", 0, 0, 0.3995], ["Rh", "2h", 0.5, 0.5, 0.0998], ["Rh", "2h", 0.5, 0.5, 0.299], ["Ir", "1d", 0.5, 0.5, 0.5]], "relaxed_in": "r²SCAN", "starting_structure": "a calculated one from the Alexandria database"}, "values": {"mean_charges_e": {"Sc": 1.59, "Rh": -1.55, "Ir": -1.74}, "mean_basin_volumes_Å3": {"Sc": 9.9, "Rh": 22.8, "Ir": 24.4}}, "ground_state": {"method": "r²SCAN", "program": "our DFT code", "energy_above_hull_meV_per_atom": 4, "magnetic_order": "none"}, "run_times": {"this_property": ["Our DFT code, r²SCAN single point with Bader charges (10 atoms, 512 k-points): 24 s on 4 vCPUs (AMD EPYC)."]}}